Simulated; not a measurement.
{"formula": "CaPdF5", "space_group": "Immm", "property": "refractive index and optical absorption", "method": {"name": "r²SCAN by independent particles, moved to HSE06's gap, without excitons, local fields, phonons or spin–orbit coupling", "program": "dft", "known_error": "We have no test on magnets, and in our tests on 54 other crystals with direct gaps over 1.2 eV, it missed the refractive index measured below the gap by 3% on average."}, "notes": ["The onsets share the error of HSE06's gap. In our one test on a magnet of a 4d or 5d metal HSE06's gap was about 2 eV wider than the measured one, and in 44 magnetic insulators of 3d metals it missed by 0.7 eV on average.", "The remaining notes are on the crystal's structure and ground state.", "r²SCAN can choose the wrong magnetic order, or give one to a crystal that really has none."], "caution": "Some of these results are doubtful; see the notes after them.", "values": {"refractive_index_at_long_wavelengths": 2.02, "electronic_permittivity": 4.07, "refractive_index_at_589_nm": 2.46, "refractive_index_at_589_nm_by_polarisation": {"along a": 3.52, "along b": 1.78, "along c": 1.63}, "birefringence_at_long_wavelengths": 1.021, "birefringence_at_589_nm": 1.882, "abbe_number": null, "onset_of_direct_absorption_at_1_per_μm_eV": 2.45, "onset_above_band_gap_eV": 0.27, "onset_of_direct_absorption_at_10_per_μm_eV": 2.53, "direct_absorption_at_589_nm_per_μm": 0, "efficiency_of_an_ideal_solar_cell_0.5_μm_thick_by_direct_absorption_percent": 11.7}, "structure": {"cell": {"a": 4.161, "b": 6.363, "c": 8.238}, "sites": [["Ca", "2a", 0, 0, 0], ["Pd", "2c", 0.5, 0.5, 0], ["F", "2d", 0.5, 0, 0.5], ["F", "4h", 0, 0.3094, 0.5], ["F", "4i", 0, 0, 0.2644]], "relaxed_in": "r²SCAN", "starting_structure": "a calculated one from the Alexandria database"}, "ground_state": {"method": "r²SCAN", "program": "dft", "energy_above_hull_meV_per_atom": 56, "magnetic_order": "antiferromagnetic"}, "notes_on_the_results": {"notes": ["Every transition is moved up by 1.69 eV, which makes the least direct gap 2.45 eV, as in HSE06. The band gap in HSE06 is 2.18 eV, and without phonons nothing is absorbed between the two.", "The transition across r²SCAN's least direct gap is forbidden or nearly so: its Kane energy 2|p|²/m is under 0.01 eV. The first transition at that point whose mean Kane energy is 1 eV or more lies 0.54 eV higher. But absorption is strong just above that gap, so the transition across the least direct gap doesn't describe the edge.", "Some polarisation reaches 1 per μm at 2.45 eV, and at 2.78 eV all of them do, a spread of 0.33 eV. By axis, it is first reached at 2.45 eV along a, 2.45 eV along b and 2.78 eV along c.", "Up to 9 eV, the mean ε₂, smoothed by 0.1 eV, has peaks of 16 at 2.9 eV and 3.4 at 7.6 eV.", "The mean index rises by 0.9118 from 656 to 486 nm, for an Abbe number of 1.6, which doesn't count, since the crystal absorbs at or near those wavelengths.", "Sunlight (AM1.5G) offers 11.0 mA/cm² above the band gap of 2.18 eV, of which a film 500 nm thick on a mirror, with no reflection at its front, absorbs 6.8 by direct transitions. With only the radiative loss of a perfect absorber with that gap, a film's efficiency would be 11.7%. That is as uncertain as the absorption near the edge.", "The shift exceeds the gap that it corrects, so the strength of the absorption near the edge is uncertain. Where that absorption is strong, the index is uncertain too, even at long wavelengths. In a magnet one shift for all transitions is crude, and those within an ion's own shell, which colour many such crystals, are missing.", "The remaining notes are on the crystal's structure and ground state.", "Another structure of this formula, one built by analogy with a form of CaNiF₅, in space group C2/c, lies 31 meV per atom below the crystal.", "Without a U, the gap in r²SCAN of a compound with moments on an open d shell can be several times too narrow."]}, "run_times": {"this_property": ["HSE06 single point with band energies (14 atoms, 45 k-points, bands at 7 k-points, spin-polarised): 40 s on 16 vCPUs (AMD EPYC).", "r²SCAN single point with independent-particle optics (14 atoms, 192 k-points, 129 bands, k·p interpolation between the k-points, spin-polarised): 55 s on 16 vCPUs (AMD EPYC).", "r²SCAN single point with independent-particle optics (14 atoms, 192 k-points, 1 k-point for the optics, 39 empty bands, spin-polarised): 43 s on 16 vCPUs (AMD EPYC).", "Together these used 37 vCPU-minutes."]}}